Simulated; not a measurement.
{"case": "F as an interstitial at the interface of In₀.₅Al₀.₅P on In₀.₅Ga₀.₅P(001)", "method": "The results below are calculated by density functional theory, and not measured. Each follows the name of its functional. The learned potential PET-MAD relaxed 149 starting structures. From its lowest, the roomiest holes, forms found in other regions and displacements of the best, r²SCAN in our DFT code (PAW, 500 eV, Gaussian smearing of 0.1 eV) relaxed 32 to 0.02 eV/Å on a shifted 3×3 k-mesh, and gave the listed sites' values on 7×7. The cell keeps the clean superlattice's size. HSE06, also in our DFT code, ran on the whole cell at r²SCAN's structures. Its value is its difference from r²SCAN on 3×3, added to r²SCAN's. Taking that on 2×2 instead moves the energies and shifts that are given by up to 0.01 eV. For 4 of HSE06's sites our DFT code warned that a state with a gap or unpaired electrons might lie lower, which wasn't pursued. Band edges are the bulk crystal's in the same functional, placed in the cell by the potential at its atoms. For the lower density, only each region's lowest site, and any undistorted rival of a distorted one, were relaxed again by r²SCAN in a wider cell, with spin where they had it and values on 4×4. The meshes leave a change of under about 0.03 eV between the densities unresolved. A site has spin only where a moment is given. Nothing has spin–orbit coupling.", "check_against_measurements": "Eight partition energies, of B, P and As between Si or Ge and SiGe and of Be and Zn at junctions on GaAs and InP, were compared with values worked out from measured concentrations, after scaling to the measured alloy where that differed. r²SCAN had the preferred side right in all eight and missed them by 0.05 eV (root mean square), and HSE06 by 0.07 eV, against 0.12 eV for guessing no preference. Arsenic was tested only against Ge, and the values on Si are means over two ordered alloys, of which that with 25% Ge gave P no preference. No measurement tested the segregation energies to the interface itself, the shifts, the offsets, any interstitial, any other dopant or host, or any other sort of junction.", "numerical_checks": "In 13 cases at such junctions, r²SCAN single points in VASP came within 0.02 eV of our DFT code's for one segregation energy each and any shift, and a finer k-mesh moved those by up to 0.02 eV. A longer search found no lower site for that energy. In eight more, with Li, Na, Cu, Br, Tl, Pb, Sc and Cd, r²SCAN in VASP came within 0.03 eV.", "limits": "This is one ordered interface at 0 K, with one dopant atom in each cell. It has no steps, dislocations, vacancies, clusters or second phases, which can dominate a real sample, and nothing tests whether so much of the dopant would dissolve.", "interface": "Calculated figures here are r²SCAN's, unless another method is named. The cell is a coherent (001) superlattice of 28 Å of In₀.₅Ga₀.₅P and 28 Å of In₀.₅Al₀.₅P, in the zinc-blende structure, at r²SCAN's lattice constant of In₀.₅Ga₀.₅P (a = 5.679 Å). The In₀.₅Al₀.₅P is compressed by 0.1% in the plane. The In₀.₅Ga₀.₅P is an ordered stand-in for the random alloy, in which every P has two In and two Ga neighbours. Its cations have the CuAu order, along an axis in the interface's plane. The In₀.₅Al₀.₅P is an ordered stand-in for the random alloy, in which every P has two In and two Al neighbours. Its cations have the CuAu order, along an axis in the interface's plane. The two crystals share a plane of P at each interface, which is counted with the crystal below it. The atoms and the period were relaxed in r²SCAN from the ideal lattice's sites. No intermixed or stepped interface was tried, and there are no dislocations.", "definitions": "The segregation energy is that of the cell with F on the lowest site found at the interface, less that with it on the lowest found in one side's interior, both as an interstitial. It is negative where the dopant prefers the interface, which reaches from about 3.5 Å under the boundary to 3.6 Å over it. The boundary is the height at which In₀.₅Ga₀.₅P, below, meets In₀.₅Al₀.₅P. The energies in sites count from that lowest site at the interface. Every cell is neutral and has one dopant, so in an interior too the dopants form a sheet. Its carriers can pass to the other side, 1 to 2 nm away, so that reference isn't a bulk crystal's at a set Fermi level. The shift is the rise that the dopant gives to the bands of In₀.₅Al₀.₅P against those of In₀.₅Ga₀.₅P, from the electrostatic potential at each side's deep atoms, followed along its slope to the boundary. Only one of the cell's two interfaces is doped. An offset is the edge of In₀.₅Al₀.₅P less that of In₀.₅Ga₀.₅P. It wasn't tried in place of In, Ga, P or Al, where it may lie lower.", "dopant_density_in_1e14_per_cm2": 1.55, "segregation_energy_eV": {"from the interior of In₀.₅Ga₀.₅P": {"r2SCAN": -0.63, "HSE06": -0.68}, "from the interior of In₀.₅Al₀.₅P": {"r2SCAN": -0.06, "HSE06": -0.05}}, "band_offset_shift_eV": {"r2SCAN": null, "HSE06": null}, "lowest_site_at_the_interface": {"relaxed_in": "r2SCAN", "place": "the interface", "sort": "as an interstitial", "height_over_the_boundary_A": 2.8, "neighbours": "2 Al at 1.92 to 1.93 Å"}, "partition_energy_eV": {"inside In₀.₅Al₀.₅P less inside In₀.₅Ga₀.₅P": {"r2SCAN": -0.57, "HSE06": -0.63}}, "band_offsets_eV": {"r2SCAN": {"clean": {"valence": -0.23, "conduction": 0.32}}, "HSE06": {"clean": {"valence": -0.23, "conduction": 0.28}}}, "at_a_lower_density_in_r2SCAN": {"dopant_density_in_1e14_per_cm2": 0.78, "segregation_energy_eV": {"from the interior of In₀.₅Ga₀.₅P": -0.58, "from the interior of In₀.₅Al₀.₅P": -0.06}, "band_offset_shift_eV": null, "neighbours_at_the_interface": "2 Al at 1.94 to 1.96 Å"}, "sites": [{"relaxed_in": "r2SCAN", "place": "the interior of In₀.₅Ga₀.₅P", "sort": "as an interstitial", "height_over_the_boundary_A": -14.2, "neighbours": "2 In at 2.34 Å and 2 Ga at 2.36 to 2.39 Å", "counts_as_the_interface": false, "energy_eV": {"r2SCAN": 0.63, "HSE06": 0.68}}, {"relaxed_in": "r2SCAN", "place": "the interface", "sort": "as an interstitial", "height_over_the_boundary_A": -2.9, "neighbours": "2 Ga at 2.28 to 2.47 Å and 2 In at 2.34 Å", "counts_as_the_interface": true, "energy_eV": {"r2SCAN": 0.68}, "band_offset_shift_eV": {"r2SCAN": null}}, {"relaxed_in": "r2SCAN", "place": "the interface", "sort": "as an interstitial", "height_over_the_boundary_A": 0.2, "neighbours": "1 Al at 1.80 Å", "counts_as_the_interface": true, "energy_eV": {"r2SCAN": 0.14, "HSE06": 0.16}, "band_offset_shift_eV": {"r2SCAN": null, "HSE06": null}}, {"relaxed_in": "r2SCAN", "place": "the interface", "sort": "as an interstitial", "height_over_the_boundary_A": 1.3, "neighbours": "1 Al at 1.75 Å", "counts_as_the_interface": true, "energy_eV": {"r2SCAN": 0.6}, "band_offset_shift_eV": {"r2SCAN": null}}, {"relaxed_in": "r2SCAN", "place": "the interface", "sort": "as an interstitial", "height_over_the_boundary_A": 2.8, "neighbours": "2 Al at 1.92 to 1.93 Å", "counts_as_the_interface": true, "energy_eV": {"r2SCAN": 0.0, "HSE06": 0.0}, "band_offset_shift_eV": {"r2SCAN": null, "HSE06": null}}, {"relaxed_in": "r2SCAN", "place": "the interior of In₀.₅Al₀.₅P", "sort": "as an interstitial", "height_over_the_boundary_A": 12.7, "neighbours": "1 Al at 1.70 Å", "largest_move_of_another_atom_A": 0.9, "moment_muB": {"r2SCAN": 1.0}, "counts_as_the_interface": false, "energy_eV": {"r2SCAN": 0.19}}, {"relaxed_in": "r2SCAN", "place": "the interior of In₀.₅Al₀.₅P", "sort": "as an interstitial", "height_over_the_boundary_A": 14.2, "neighbours": "2 Al at 1.92 to 1.93 Å", "counts_as_the_interface": false, "energy_eV": {"r2SCAN": 0.06, "HSE06": 0.05}}], "change_in_an_electrons_potential_energy": {"about": "In r²SCAN, with the dopant on that lowest site: the median over the other atoms in slices of 4 Å, against the deep atoms of In₀.₅Ga₀.₅P.", "height_over_the_boundary_A": [-26, -22, -18, -14, -10, -6, -1, 2, 6, 10, 14, 18, 22, 26, 28], "eV": [0.02, 0.0, -0.01, -0.01, 0.02, 0.08, 0.25, 0.46, 0.4, 0.28, 0.19, 0.13, 0.1, 0.06, 0.04]}, "why_null": ["For r²SCAN's shift, HSE06's shift, the lower density's shift and a shift in sites: the doped cell has a partly filled band or bent bands, so that the shift depends on where it's read."], "structures": {"about": "Cartesian positions in Å, both relaxed in r²SCAN. The doped one has the lowest site at the interface, and began from PET-MAD's relaxed structure. Atoms count from 1.", "cell": [[8.032, 0.0, 0.0], [0.0, 8.032, 0.0], [0.0, 0.0, 56.7948]], "boundary_z": 27.65, "clean": ["In 0.000 -0.001 0.709", "In 4.016 4.017 0.709", "Ga 4.015 0.001 0.718", "Ga 0.000 4.015 0.718", "P 2.092 -0.088 2.131", "P 6.108 3.928 2.131", "P 5.939 0.087 2.131", "P 1.923 4.103 2.131", "In 2.006 2.008 3.546", "In 6.024 6.024 3.546", "Ga 2.008 6.024 3.549", "Ga 6.022 2.008 3.549", "P 4.099 1.923 4.965", "P 0.085 5.938 4.965", "P 3.931 6.111 4.965", "P -0.088 2.094 4.965", "In -0.001 0.000 6.382", "In 4.013 4.017 6.383", "Ga 4.015 0.001 6.382", "Ga -0.002 4.016 6.383", "P 2.093 -0.084 7.800", "P 6.108 3.932 7.800", "P 5.936 0.088 7.800", "P 1.920 4.103 7.800", "In 2.003 2.009 9.218", "In 6.021 6.026 9.218", "Ga 2.006 6.026 9.217", "Ga 6.019 2.010 9.217", "P 4.098 1.927 10.635", "P 0.083 5.941 10.635", "P 3.927 6.114 10.635", "P -0.090 2.097 10.635", "In -0.005 0.003 12.053", "In 4.010 4.020 12.053", "Ga 4.011 0.005 12.052", "Ga -0.005 4.019 12.052", "P 2.089 -0.079 13.470", "P 6.104 3.936 13.470", "P 5.933 0.092 13.470", "P 1.916 4.108 13.471", "In 2.001 2.014 14.888", "In 6.017 6.030 14.887", "Ga 2.002 6.031 14.888", "Ga 6.017 2.014 14.887", "P 4.095 1.931 16.305", "P 0.079 5.945 16.305", "P 3.924 6.118 16.305", "P -0.093 2.101 16.305", "In -0.006 0.007 17.723", "In 4.009 4.025 17.724", "Ga 4.009 0.009 17.723", "Ga -0.008 4.023 17.723", "P 2.088 -0.077 19.141", "P 6.103 3.939 19.141", "P 5.931 0.095 19.140", "P 1.914 4.110 19.140", "In 2.003 2.016 20.559", "In 6.019 6.033 20.559", "Ga 2.002 6.032 20.558", "Ga 6.018 2.016 20.558", "P 4.097 1.931 21.976", "P 0.081 5.945 21.976", "P 3.924 6.117 21.976", "P -0.092 2.100 21.976", "In -0.002 0.006 23.395", "In 4.012 4.024 23.395", "Ga 4.012 0.008 23.391", "Ga -0.005 4.022 23.392", "P 2.093 -0.081 24.811", "P 6.108 3.936 24.811", "P 5.933 0.088 24.809", "P 1.916 4.102 24.810", "In 2.009 2.010 26.233", "In 6.024 6.029 26.233", "Ga 2.007 6.026 26.224", "Ga 6.024 2.011 26.223", "P 4.107 1.921 27.649", "P 0.090 5.936 27.649", "P 3.925 6.110 27.648", "P -0.090 2.093 27.648", "In 0.003 -0.001 29.070", "In 4.018 4.015 29.071", "Al 4.018 -0.002 29.066", "Al 0.001 4.014 29.065", "P 2.102 -0.095 30.490", "P 6.117 3.923 30.490", "P 5.936 0.083 30.490", "P 1.918 4.098 30.490", "In 2.013 2.001 31.914", "In 6.028 6.019 31.915", "Al 2.011 6.017 31.911", "Al 6.028 2.003 31.911", "P 4.112 1.911 33.335", "P 0.095 5.926 33.335", "P 3.929 6.106 33.335", "P -0.086 2.091 33.335", "In 0.005 -0.007 34.757", "In 4.020 4.008 34.758", "Al 4.022 -0.008 34.756", "Al 0.004 4.008 34.757", "P 2.104 -0.099 36.179", "P 6.119 3.917 36.179", "P 5.939 0.081 36.179", "P 1.922 4.098 36.180", "In 2.014 1.999 37.602", "In 6.029 6.015 37.602", "Al 2.014 6.016 37.601", "Al 6.029 1.999 37.601", "P 4.112 1.910 39.024", "P 0.096 5.926 39.024", "P 3.931 6.107 39.024", "P -0.085 2.091 39.024", "In 0.004 -0.007 40.446", "In 4.019 4.009 40.446", "Al 4.021 -0.008 40.447", "Al 0.003 4.009 40.446", "P 2.103 -0.096 41.868", "P 6.117 3.920 41.868", "P 5.938 0.085 41.869", "P 1.921 4.101 41.868", "In 2.010 2.003 43.290", "In 6.026 6.019 43.291", "Al 2.010 6.019 43.290", "Al 6.027 2.003 43.291", "P 4.109 1.914 44.712", "P 0.092 5.930 44.712", "P 3.928 6.111 44.713", "P -0.088 2.096 44.714", "In 0.000 -0.004 46.135", "In 4.015 4.013 46.134", "Al 4.017 -0.002 46.135", "Al 0.000 4.014 46.135", "P 2.098 -0.090 47.557", "P 6.114 3.926 47.557", "P 5.935 0.091 47.558", "P 1.918 4.107 47.557", "In 2.007 2.008 48.979", "In 6.024 6.025 48.979", "Al 2.008 6.024 48.980", "Al 6.024 2.009 48.980", "P 4.106 1.918 50.401", "P 0.090 5.934 50.402", "P 3.926 6.117 50.402", "P -0.091 2.101 50.402", "In 0.000 0.001 51.822", "In 4.015 4.017 51.822", "Al 4.016 0.002 51.826", "Al -0.001 4.018 51.826", "P 2.096 -0.091 53.247", "P 6.112 3.926 53.247", "P 5.935 0.094 53.246", "P 1.919 4.109 53.246", "In 2.008 2.009 54.666", "In 6.023 6.026 54.666", "Al 2.007 6.025 54.671", "Al 6.024 2.010 54.672", "P 4.102 1.918 56.089", "P 0.085 5.933 56.088", "P 3.929 6.115 56.088", "P -0.087 2.098 56.088"], "doped": ["In 0.057 -0.010 0.678", "In 4.074 4.006 0.678", "Ga 4.074 -0.011 0.688", "Ga 0.058 4.005 0.688", "P 2.148 -0.104 2.102", "P 6.164 3.912 2.102", "P 5.997 0.071 2.102", "P 1.981 4.087 2.102", "In 2.058 1.990 3.516", "In 6.074 6.006 3.516", "Ga 2.058 6.006 3.520", "Ga 6.074 1.990 3.520", "P 4.150 1.898 4.937", "P 0.134 5.913 4.937", "P 3.979 6.086 4.937", "P -0.037 2.070 4.937", "In 0.042 -0.025 6.353", "In 4.058 3.991 6.353", "Ga 4.058 -0.026 6.354", "Ga 0.042 3.990 6.354", "P 2.134 -0.118 7.772", "P 6.150 3.898 7.772", "P 5.979 0.054 7.772", "P 1.963 4.070 7.772", "In 2.042 1.975 9.189", "In 6.058 5.991 9.188", "Ga 2.043 5.991 9.189", "Ga 6.059 1.974 9.189", "P 4.135 1.882 10.608", "P 0.119 5.899 10.607", "P 3.964 6.070 10.607", "P -0.053 2.054 10.607", "In 0.027 -0.041 12.024", "In 4.043 3.976 12.024", "Ga 4.043 -0.042 12.024", "Ga 0.027 3.975 12.024", "P 2.120 -0.133 13.442", "P 6.136 3.883 13.442", "P 5.964 0.038 13.442", "P 1.948 4.055 13.441", "In 2.028 1.960 14.859", "In 6.045 5.975 14.861", "Ga 2.028 5.974 14.860", "Ga 6.044 1.959 14.859", "P 4.121 1.868 16.276", "P 0.106 5.882 16.279", "P 3.949 6.055 16.276", "P -0.067 2.038 16.275", "In 0.015 -0.055 17.696", "In 4.029 3.960 17.696", "Ga 4.030 -0.056 17.694", "Ga 0.014 3.956 17.696", "P 2.108 -0.145 19.110", "P 6.122 3.867 19.110", "P 5.950 0.024 19.108", "P 1.934 4.036 19.112", "In 2.023 1.943 20.539", "In 6.035 5.962 20.529", "Ga 2.014 5.961 20.527", "Ga 6.030 1.942 20.531", "P 4.115 1.846 21.955", "P 0.094 5.878 21.942", "P 3.936 6.037 21.933", "P -0.081 2.030 21.939", "In -0.001 -0.059 23.370", "In 4.027 3.951 23.367", "Ga 4.020 -0.090 23.373", "Ga 0.005 3.950 23.361", "P 2.092 -0.159 24.773", "P 6.119 3.875 24.772", "P 5.938 -0.007 24.784", "P 1.926 4.037 24.761", "In 2.016 1.942 26.189", "In 6.101 5.943 26.256", "Ga 1.974 5.948 26.207", "Ga 6.026 1.936 26.172", "P 4.111 1.902 27.608", "P 0.134 5.710 27.692", "P 3.927 6.102 27.554", "P -0.096 1.970 27.555", "In 0.019 -0.147 29.000", "In 3.982 4.032 28.997", "Al 4.013 -0.041 29.024", "Al -0.016 3.677 29.283", "P 2.127 -0.071 30.457", "P 5.996 4.102 30.458", "P 5.929 0.064 30.402", "P 1.991 4.150 30.513", "In 2.201 2.031 31.932", "In 6.049 6.111 31.934", "Al 2.091 6.071 31.893", "Al 6.401 2.074 31.642", "P 4.381 1.916 33.228", "P 0.154 5.976 33.310", "P 3.973 6.153 33.365", "P 0.076 2.146 33.362", "In 0.110 0.038 34.744", "In 4.145 3.979 34.677", "Al 4.138 0.073 34.718", "Al 0.116 4.059 34.749", "P 2.219 -0.042 36.156", "P 6.218 3.962 36.158", "P 6.042 0.127 36.168", "P 2.055 4.148 36.143", "In 2.112 2.053 37.568", "In 6.132 6.056 37.572", "Al 2.139 6.063 37.563", "Al 6.133 2.047 37.576", "P 4.210 1.952 38.999", "P 0.210 5.963 38.986", "P 4.040 6.149 39.006", "P 0.018 2.134 39.001", "In 0.109 0.027 40.407", "In 4.122 4.047 40.418", "Al 4.123 0.035 40.420", "Al 0.109 4.051 40.416", "P 2.202 -0.065 41.842", "P 6.221 3.954 41.841", "P 6.043 0.118 41.839", "P 2.023 4.134 41.844", "In 2.106 2.033 43.260", "In 6.123 6.051 43.259", "Al 2.107 6.050 43.263", "Al 6.126 2.034 43.260", "P 4.205 1.937 44.683", "P 0.187 5.954 44.686", "P 4.025 6.135 44.686", "P 0.008 2.119 44.687", "In 0.091 0.019 46.105", "In 4.107 4.034 46.103", "Al 4.108 0.019 46.105", "Al 0.092 4.035 46.106", "P 2.188 -0.077 47.529", "P 6.203 3.938 47.529", "P 6.024 0.104 47.530", "P 2.009 4.120 47.529", "In 2.091 2.020 48.948", "In 6.106 6.036 48.948", "Al 2.092 6.036 48.950", "Al 6.107 2.020 48.950", "P 4.187 1.923 50.374", "P 0.171 5.938 50.373", "P 4.008 6.121 50.374", "P -0.008 2.106 50.374", "In 0.074 0.005 51.791", "In 4.090 4.021 51.791", "Al 4.091 0.005 51.796", "Al 0.075 4.021 51.796", "P 2.169 -0.093 53.218", "P 6.185 3.923 53.218", "P 6.009 0.090 53.218", "P 1.993 4.106 53.218", "In 2.074 2.005 54.635", "In 6.090 6.021 54.635", "Al 2.074 6.021 54.641", "Al 6.090 2.005 54.641", "P 4.166 1.908 56.060", "P 0.150 5.924 56.060", "P 3.995 6.105 56.060", "P -0.021 2.089 56.060", "F -0.109 2.159 30.457"]}, "run_times": ["r²SCAN relaxation in our DFT code, 28 runs (160 to 161 atoms): 151 to 482 s each on 16 vCPUs (AMD EPYC, Intel Xeon).", "search of the dopant's sites with the learned potential PET-MAD (160 atoms): 397 s on 16 vCPUs (AMD EPYC).", "r²SCAN relaxation in our DFT code, 10 runs (161 to 321 atoms): 130 to 811 s each on 32 vCPUs (AMD EPYC).", "r²SCAN single point in our DFT code, 15 runs (160 to 161 atoms): 44 to 246 s each on 16 vCPUs (AMD EPYC).", "r²SCAN single point in our DFT code, 11 runs (160 to 321 atoms): 240 to 552 s each on 32 vCPUs (AMD EPYC).", "r²SCAN single point in our DFT code (161 atoms): 680 s on 60 vCPUs (Intel Xeon).", "HSE06 single point in our DFT code, 9 runs (160 to 161 atoms): 83 to 294 s each on 32 vCPUs (AMD EPYC).", "HSE06 single point in our DFT code (160 atoms): 191 s on 16 vCPUs (AMD EPYC).", "r²SCAN band edges of a bulk crystal in our DFT code, 4 runs (8 atoms): 6 to 13 s each on 16 vCPUs (AMD EPYC).", "HSE06 band edges of a bulk crystal in our DFT code, 2 runs (8 atoms): 25 to 29 s each on 16 vCPUs (AMD EPYC)."]}